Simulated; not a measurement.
{"formula": "FeSi4P4", "space_group": "P1", "property": "relaxed structure and formation energy", "method": {"name": "r²SCAN", "program": "dft", "known_error": "On compounds other than oxides and halides in our tests, it missed measured formation enthalpies by 0.06 eV per atom and volumes by 1.6% on average. Its competing phases and elements may have used any of our builds. Put on one zero, their energies agreed within 0.13 meV per atom in nine of ten, but about one magnetic run in fifty ended in another state."}, "notes": ["A learned potential took the relaxation's first steps, and DFT finished it. No distortion of lower symmetry was looked for, except any that an order of spins or orbitals brings, so the crystal may be unstable against one.", "The hull is built from a list of measured and predicted phases of these elements, in the same method. Most of those were relaxed by a learned potential and then loosely by DFT, which in a few left the potential's cell as it was.", "In our tests the cohesive energies of 22 transition metals missed by 0.4 eV per atom on average, and a compound carries its elements' errors in proportion.", "A label such as Si1 counts that element's sites, in the structure's order.", "Our list of phases has no other structure of this formula, so none was compared.", "r²SCAN puts the magnetic metals Cr, Fe and Co too low in energy beside many of their compounds, so one that has been made can seem unstable, most of all where that element is among its competing phases. In our tests, the formation energies of CoSb, Co₂P, Zr₂Co, HfCo₂, FeGe, FeSi and Cr₃Si lay about 0.1 to 0.2 eV per atom above measured ones, but those of Pt's alloys with Cr or Fe (CrPt₃, FePt, FePt₃ and Fe₃Pt) lay about as far below.", "The gap in r²SCAN is typically 20 to 30% too narrow, by our tests."], "structure": {"cell": {"a": 4.873, "b": 5.545, "c": 6.06, "alpha": 85.34, "beta": 68.37, "gamma": 70.39}, "sites": [["Fe", "1a", 0, 0, 0], ["Si", "1a", 0.2385, 0.3382, 0.431], ["Si", "1a", 0.3458, 0.5999, 0.8853], ["Si", "1a", 0.681, 0.7771, 0.2165], ["Si", "1a", 0.8473, 0.9715, 0.6973], ["P", "1a", 0.1568, 0.0112, 0.3092], ["P", "1a", 0.3296, 0.2194, 0.7686], ["P", "1a", 0.6341, 0.3998, 0.1177], ["P", "1a", 0.7637, 0.6423, 0.5646]], "relaxed_in": "r²SCAN", "before_relaxation": {"source": "a calculated one from the Materials Project", "space_group": "P1", "cell": {"a": 4.868, "b": 5.538, "c": 6.055, "alpha": 85.37, "beta": 68.38, "gamma": 70.41}, "sites": [["Fe", "1a", 0, 0, 0], ["Si", "1a", 0.2386, 0.3384, 0.431], ["Si", "1a", 0.3463, 0.5994, 0.8852], ["Si", "1a", 0.6808, 0.7772, 0.217], ["Si", "1a", 0.847, 0.9714, 0.6972], ["P", "1a", 0.1568, 0.0116, 0.3092], ["P", "1a", 0.3295, 0.2193, 0.7684], ["P", "1a", 0.6339, 0.4, 0.118], ["P", "1a", 0.7639, 0.6421, 0.5646]]}}, "values": {"formation_energy_eV_per_atom": -0.265, "energy_above_hull_meV_per_atom": 0, "cohesive_energy_eV_per_atom": 4.36, "band_gap_eV": 1.29, "gap_is_direct": false, "least_direct_gap_eV": 1.5, "density_g_per_cm3": 3.39, "volume_Å3_per_atom": 15.91, "magnetic_order": "none", "dimensions_of_bonding": 3, "is_polar": true, "nearest_neighbours_Å": {"Si–P": 2.22, "Fe–Si": 2.25}, "neighbours": {"Fe": "3 Si (1 at 2.25, 1 at 2.26 and 1 at 2.28 Å) and 3 P (1 at 2.28, 1 at 2.30 and 1 at 2.32 Å)", "Si1": "4 P (1 at 2.22 and 3 at 2.25 Å) [SiP₄ tetrahedron, angles 102 to 121°]", "Si2, Si3 and Si4": "1 Fe at 2.25 to 2.28 Å and 3 P at 2.26 to 2.33 Å [SiP₃, with angles of 88 to 110°]", "P1, P2 and P3": "3 Si at 2.22 to 2.33 Å and 1 Fe at 2.28 to 2.32 Å", "P4": "4 Si at 2.25 to 2.31 Å"}, "shortest_distances_of_other_pairs_Å": {"Si–Si": 2.98}, "lowest_mixture_of_other_formulas": [{"formula": "SiP", "space_group": "Cmc2_1", "share_of_atoms": 0.667, "formation_energy_eV_per_atom": -0.182, "structure_is_from": "the Materials Project"}, {"formula": "FeP2", "space_group": "Pnnm", "share_of_atoms": 0.167, "formation_energy_eV_per_atom": -0.433, "structure_is_from": "the Materials Project"}, {"formula": "FeSi2", "space_group": "Cmce", "share_of_atoms": 0.167, "formation_energy_eV_per_atom": -0.284, "structure_is_from": "the Materials Project"}], "energy_above_that_mixture_meV_per_atom": -24}, "measured": ["Measured: band gap 1.18 eV (powder, diffuse reflectance).", "Measured: smallest direct gap 1.29 eV (powder, diffuse reflectance)."], "notes_on_the_results": {"notes": ["Through its 3 P, Fe shares corners with 9 Si. Through its 4 P, Si1 shares corners with 3 Fe and 9 Si (Si–P–Si 89 to 124°). Through their 3 P, Si2 to Si4 each share corners with 2 Fe and 7 Si (Si–P–Si 89 to 124°).", "The formation energy is relative to ferromagnetic bcc Fe, diamond Si and black P (measured enthalpies usually start from red P or else from white P, which lies higher).", "The relaxed crystal is itself among the listed phases, one from the Materials Project, and the Materials Project or the COD lists a sample in its space group.", "No moments survive from a start with parallel spins.", "The band gap is indirect, from Γ to a point near k = (0.09, 0.37, 0.5). The least direct gap lies at a point near k = (0.07, 0.03, −0.36). Here k is in the reciprocal axes of the conventional cell."]}, "run_times": {"relaxation_and_ground_state": ["r²SCAN single point (9 atoms, 75 k-points, spin-polarised): 18 s on 4 vCPUs (AMD EPYC).", "r²SCAN single point (9 atoms, 280 k-points): 9 s on 16 vCPUs (AMD EPYC).", "r²SCAN relaxation (9 atoms, 75 k-points, 5 steps): 7 s on 16 vCPUs (AMD EPYC).", "r²SCAN single point with band energies (9 atoms, 75 k-points, bands at 251 k-points): 9 s on 16 vCPUs (AMD EPYC).", "r²SCAN single point with band energies, 3 runs (9 atoms, 75 k-points): from 11 s (bands at 30 k-points) to 12 s (bands at 52 k-points) on 4 vCPUs (AMD EPYC), summing to 34 s.", "Together these used 10 vCPU-minutes."]}}